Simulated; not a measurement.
{"formula": "Ba2Zn2Sb2O", "space_group": "P6_3/mmc", "property": "Mössbauer parameters", "of": {"nucleus": "121Sb"}, "method": {"name": "r²SCAN+rVV10", "program": "dft", "known_error": "In our tests its isomer shifts missed 16 measured ones by 0.5 mm/s on average, and its quadrupole couplings missed 83 measured ones of various elements, three of them Sb's, by 10% in the median."}, "notes": ["The parameters are for atoms at rest. Velocities are for the γ ray of 37.13 keV. The coupling is eQVzz, for the ground level's tabulated quadrupole moment Q of −543 mb (Stone, IAEA, INDC(NDS)-0833, 2021).", "The isomer shift is against InSb, from the density at the nucleus by a straight line that is fitted to the measured shifts of 16 sites. In our tests that line put InSb itself at +0.47 mm/s, and not at zero. How well it ranks similar crystals hasn't been tested.", "Spin–orbit coupling is left out, which can move the gradients at and beside Sb. In our tests it moved some heavy elements' by next to nothing, and Bi's in Bi₂Se₃ by over half.", "The remaining notes are on the crystal's structure and ground state.", "The gap of an oxide of Zn, Cd, In or tetravalent Sn in r²SCAN+rVV10 is often half the real one.", "With spin–orbit coupling a gap in r²SCAN+rVV10 is usually too narrow, so it needn't be nearer the real one than the gap without."], "values": {"sites": {"Sb": {"isomer_shift_mm_per_s": 1.32, "quadrupole_coupling_mm_per_s": 8.42, "Vzz_1e21_V_per_m2": -19.2, "asymmetry": 0, "Vzz_axis": "along c"}}}, "structure": {"cell": {"a": 4.578, "c": 20.086}, "sites": [["Ba", "2a", 0, 0, 0], ["Ba", "2b", 0, 0, 0.25], ["Zn", "4f", "1/3", "2/3", 0.1493], ["Sb", "4f", "1/3", "2/3", 0.6134], ["O", "2c", "1/3", "2/3", 0.25]], "relaxed_in": "r²SCAN+rVV10", "starting_structure": "a calculated one from the Open Quantum Materials Database"}, "ground_state": {"method": "r²SCAN+rVV10", "program": "dft", "energy_above_hull_meV_per_atom": 0, "magnetic_order": "none"}, "notes_on_the_results": {"notes": ["By Löwdin's projections, Sb's valence shell holds 1.60 s and 4.22 p electrons, of which the p orbital along the axis of Vzz holds 1.46 electrons, and the two across it 1.38 each on average. These counts move charge from anions to cations, so they compare only between sites with like neighbours, and to about 0.03 electron. In our tests an imbalance of under 0.2 electron followed the gradient poorly. In a few test crystals an s electron was worth about −19 mm/s of shift, and a p electron +1."]}, "run_times": {"this_property": ["r²SCAN+rVV10 single point with electric field gradients (14 atoms, 128 k-points): 25 s on 4 vCPUs (AMD EPYC).", "r²SCAN+rVV10 single point (14 atoms, 128 k-points): 30 s on 4 vCPUs (AMD EPYC).", "Together these used 3.7 vCPU-minutes."]}}